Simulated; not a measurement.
{"formula": "Ba4Rh2Ag5", "space_group": "P2/m", "property": "electric field gradients and quadrupole couplings", "method": {"name": "r²SCAN", "program": "dft", "known_error": "In our tests on 74 crystals, 83 quadrupole couplings of various elements lay typically 10% from the measured ones, and within 25% four times in five, though small ones can be far off."}, "notes": ["The gradients are for atoms at rest. Vzz is the tensor's principal value of largest size. A coupling is the size of eQVzz/h, for the isotope's tabulated quadrupole moment Q (Stone, IAEA, INDC(NDS)-0833, 2021). A site's number counts its element's sites in the structure's order."], "caution": "Some of these results are doubtful; see the notes after them.", "values": {"sites": {"Ba1": {"Vzz_1e21_V_per_m2": -12.9, "asymmetry": 0.18, "Vzz_axis": "along b", "isotope": "137Ba", "quadrupole_coupling_size_MHz": 73.6, "highest_NQR_line_MHz": 37.0}, "Ba2": {"Vzz_1e21_V_per_m2": -10.7, "asymmetry": 0.15, "Vzz_axis": "along b", "isotope": "137Ba", "quadrupole_coupling_size_MHz": 60.9, "highest_NQR_line_MHz": 30.6}, "Rh": {"Vzz_1e21_V_per_m2": -5.76, "asymmetry": 0.44}, "Ag1": {"Vzz_1e21_V_per_m2": -15.6, "asymmetry": 0.68}, "Ag2": {"Vzz_1e21_V_per_m2": 12.3, "asymmetry": 0.6}, "Ag3": {"Vzz_1e21_V_per_m2": 13.3, "asymmetry": 0.81}}}, "structure": {"cell": {"a": 7.488, "b": 4.713, "c": 8.707, "beta": 92.81}, "sites": [["Ba", "2m", 0.2659, 0, 0.5996], ["Ba", "2m", 0.2795, 0, 0.143], ["Rh", "2n", 0.4215, 0.5, 0.3676], ["Ag", "1b", 0, 0.5, 0], ["Ag", "2n", 0.0505, 0.5, 0.3365], ["Ag", "2n", 0.3517, 0.5, 0.872]], "relaxed_in": "r²SCAN", "starting_structure": "a calculated one from the Alexandria database"}, "ground_state": {"method": "r²SCAN", "program": "dft", "energy_above_hull_meV_per_atom": 96, "magnetic_order": "none"}, "notes_on_the_results": {"notes": ["At Rh, Ag1, Ag2 and Ag3, a coarser mesh of k-points may change the gradient by up to a quarter, or by 0.04 × 10²¹ V/m² where it is small.", "Where the asymmetry is near 1, Vzz's sign and axis say little."]}, "run_times": {"this_property": ["r²SCAN single point with electric field gradients, 2 runs (11 atoms): 12 s (294 k-points) and 27 s (630 k-points) on 16 vCPUs (Intel Xeon)."]}}